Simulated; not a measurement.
{"formula": "TaNbNi", "space_group": "Ima2", "property": "optical response and colour of a metal", "method": {"name": "r²SCAN", "program": "dft", "known_error": "In our tests on 21 metals, its reflectance near 633 nm missed the measured one by 4 percentage points in the median, but by 19 to 28 in copper, TiN and AuAl₂, and in an earlier test by 38 in VN."}, "notes": ["The spectrum is that of independent particles, without local fields or spin–orbit coupling. The free electrons' damping isn't calculated, but taken as 0.1 eV. The transitions between bands are smeared by 0.1 eV, and their lifetimes, which would smooth peaks and dips, are left out.", "A reflectance is a flat surface's at normal incidence, and the colour is that of its mirror reflection in daylight. They and ε are means over polarisations. The film is free-standing and has that mean ε, and the sunlight is AM1.5G. The sphere is far smaller than the wavelength, and a value for a range is a mean over photon energy.", "The lowest plasmon is taken as the first energy at which ε₁ rises through zero with an ε₂ under 2, or under 5 if that zero is sharp. The strongest peak of energy loss can lie far higher. Over 8 eV ε₁ often grazes zero, so the plasmon can be many eV wide, and another zero could have counted. Its energy hasn't been tested against measurement."], "structure": {"cell": {"a": 4.85, "b": 6.2, "c": 6.193}, "sites": [["Ta", "4b", 0.25, 0.1595, 0], ["Nb", "4b", 0.25, 0.6578, 0.1829], ["Ni", "4a", 0, 0, 0.3408]], "relaxed_in": "r²SCAN", "starting_structure": "a calculated one from the Alexandria database"}, "values": {"unscreened_plasma_energy_of_free_electrons_eV": 3.77, "least_unscreened_plasma_energy_over_polarisations_eV": 3.48, "polarisation_of_plasmon_and_onset": "along a", "lowest_plasmon_eV": 19.76, "interband_onset_eV": null, "reflectance_percent": {"450 nm": 53, "550 nm": 60, "633 nm": 61, "650 nm": 62}, "permittivity_at_633_nm": {"ε1": -4.2, "ε2": 27}, "interband_ε2": {"0.5 eV": 82, "0.75 eV": 69, "1 eV": 55, "1.25 eV": 43, "1.5 eV": 37, "2 eV": 26, "3 eV": 20, "5 eV": 10}, "plasmonic_quality_−ε1/ε2_at_633_nm": 0.15, "colour_CIELAB": {"L*": 81, "a*": 0, "b*": 6, "C*": 6}, "sunlight_absorbed_by_an_opaque_piece_percent": 37, "daylight_through_a_10_nm_film_percent": 19, "width_of_hyperbolic_range_eV": 0.0, "absorption_of_a_small_sphere_in_water_um2_per_um3": {"400 to 700 nm": 12, "700 to 1350 nm": 3.6}, "mean_interband_ε2_from_800_to_2500_nm": 55}, "ground_state": {"method": "r²SCAN", "program": "dft", "energy_above_hull_meV_per_atom": 3, "magnetic_order": "none"}, "notes_on_the_results": {"notes": ["The free electrons' plasma energy is 3.77 eV (4.2 along a, 3.5 along b and 3.6 along c). The plasmon is given for light polarised along a, where the crystal conducts best. That polarisation's ε₁ first rises through zero at 1.24 eV, but with an ε₂ of 43 that is too damped to count as a plasmon. The lowest zero that is sharp, or has little loss, is the plasmon at 19.76 eV.", "Up to 8 eV, the mean ε₂ of the transitions between bands has a local peak of 16 at 4.4 eV. For light polarised along a, the ε₂ of the transitions between bands is already over 1 at 0.3 eV, the lowest energy that is looked at, so no onset is given. A clear window, in which it stays under 1 just above the plasmon, is looked for only where the plasmon lies under 5 eV.", "At 633 nm, depending on the polarisation, it reflects 64% along a, 60% along b and 60% along c, a contrast of 3 points by the unrounded values.", "The absorption of a small sphere of it in water has no strong, clear peak between 0.5 and 5 eV, but rises to 52 μm² per μm³ by 5 eV. The sphere's plasmon needs ε₁ near −3.5 and a small ε₂.", "From 3.81 eV to 4.17 eV, ε₁ is negative for one polarisation and positive for another, and that is the widest of several such stretches. But to count as hyperbolic it has to be larger in size than ε₂ in both, and no such range is 0.05 eV wide. Within that stretch it comes nearest at 3.88 eV, where ε is 1.0 + 12i along a, −0.80 + 13i along b and −1.1 + 13i along c."]}, "run_times": {"this_property": ["r²SCAN single point with independent-particle optics (6 atoms, 9×9×9 k-mesh, 104 bands, k·p interpolation between the k-points): 2.2 min on 4 vCPUs (AMD EPYC)."]}}